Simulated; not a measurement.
{"series": "Ions by the loss of PMe3 from MH2(PMe3), in the gas", "what_changes": "the central atom, M", "about": "These values are gathered from the members' own records, and the series may have further members that aren't given here. A pair of members is compared in the methods that have both. The methods disagree on it if two put it in opposite orders, each by more than any stated margin, and it's otherwise too close to tell if one is within that margin. Signs are counted likewise. A percentage is null where the mean size is within the margin. Agreement between methods doesn't show that they're right.", "quantities": [{"quantity": "the threshold at 0 K of dissociative ionisation, in eV", "methods_and_checks": ["A threshold is the least energy that an electron has to bring for the parts at rest, with no barrier or resonance calculated, and a negative one means that the step gives out energy. Single points in PySCF, in a triple-zeta basis with diffuse functions (quadruple zeta for CCSD(T)), on ωB97X-D3(BJ) structures, with a shared spin–orbit shift and, unless the value is vertical, zero-point energy. A member may never have been made. Each ion has the lowest form that any start reached. Other isomers weren't searched for, and may lie lower. The check that follows covers only the members that are marked as within it. On 16 measured thresholds of dissociative ionisation (of halomethanes, three hydrides and three carbonyls), ωB97M-V is off by a mean of 0.25 eV (2.1%), which passes the limit of 3% that was set beforehand, as do its trends."], "members": [{"member": "e⁻ + SiH2(PMe3) → SiH2⁺ + PMe3 + 2 e⁻", "ωB97M-V": 10.63, "PBE0-D3(BJ)": 10.83, "r²SCAN-D4": 10.8, "B2GP-PLYP-D3(BJ)": 10.6, "CCSD(T)": 10.71}, {"member": "e⁻ + GeH2(PMe3) → GeH2⁺ (as loosely held pieces) + PMe3 + 2 e⁻", "note": "GeH2⁺ has 2 stretched or broken Ge–H bonds (2.19 Å) and 1 new H–H contact at a bonding distance (0.77 Å). Without the long bonds, its pieces are Ge (Hirshfeld charge +0.82) and H2 (Hirshfeld charge +0.18). So this value isn't comparable with an intact ion's.", "ωB97M-V": 10.11, "PBE0-D3(BJ)": 10.43, "r²SCAN-D4": 10.58, "B2GP-PLYP-D3(BJ)": 10.28, "CCSD(T)": 10.32}, {"member": "e⁻ + SnH2(PMe3) → SnH2⁺ (as loosely held pieces) + PMe3 + 2 e⁻", "note": "SnH2⁺ has 2 stretched or broken Sn–H bonds (2.47 Å) and 1 new H–H contact at a bonding distance (0.76 Å). Without the long bonds, its pieces are Sn (Hirshfeld charge +0.86) and H2 (Hirshfeld charge +0.14). So this value isn't comparable with an intact ion's.", "ωB97M-V": 8.84, "PBE0-D3(BJ)": 9.06, "r²SCAN-D4": 9.14, "B2GP-PLYP-D3(BJ)": 8.89, "CCSD(T)": 8.9}], "agreement": {"margin": 0.05, "all methods": {"on_each_member's_sign": {"agree": 3, "disagree": 0}, "on_each_pair's_order": {"agree": 3, "disagree": 0}}, "PBE0-D3(BJ) against ωB97M-V": {"on_each_member's_sign": {"agree": 3, "disagree": 0}, "on_each_pair's_order": {"agree": 3, "disagree": 0}, "mean_difference": 0.247, "mean_absolute_difference_as_percent_of_the_mean_size": 2.5, "mean_absolute_difference_in_changes_between_members_as_percent_of_their_mean_size": 6.7}, "r²SCAN-D4 against ωB97M-V": {"on_each_member's_sign": {"agree": 3, "disagree": 0}, "on_each_pair's_order": {"agree": 3, "disagree": 0}, "mean_difference": 0.313, "mean_absolute_difference_as_percent_of_the_mean_size": 3.2, "mean_absolute_difference_in_changes_between_members_as_percent_of_their_mean_size": 16.8}, "B2GP-PLYP-D3(BJ) against ωB97M-V": {"on_each_member's_sign": {"agree": 3, "disagree": 0}, "on_each_pair's_order": {"agree": 3, "disagree": 0}, "mean_difference": 0.0633, "mean_absolute_difference_as_percent_of_the_mean_size": 0.8, "mean_absolute_difference_in_changes_between_members_as_percent_of_their_mean_size": 11.2}, "CCSD(T) against ωB97M-V": {"on_each_member's_sign": {"agree": 3, "disagree": 0}, "on_each_pair's_order": {"agree": 3, "disagree": 0}, "mean_difference": 0.117, "mean_absolute_difference_as_percent_of_the_mean_size": 1.2, "mean_absolute_difference_in_changes_between_members_as_percent_of_their_mean_size": 8.4}}}, {"quantity": "the threshold at 0 K of dissociative attachment, with the electron on what remains, in eV", "methods_and_checks": ["A threshold is the least energy that an electron has to bring for the parts at rest, with no barrier or resonance calculated, and a negative one means that the step gives out energy. Single points in PySCF, in a triple-zeta basis with diffuse functions (quadruple zeta for CCSD(T)), on ωB97X-D3(BJ) structures, with a shared spin–orbit shift and, unless the value is vertical, zero-point energy. A member may never have been made. Each ion has the lowest form that any start reached. Other isomers weren't searched for, and may lie lower. Thresholds of attachment aren't checked against measurements."], "members": [{"member": "e⁻ + SiH2(PMe3) → SiH2⁻ + PMe3", "ωB97M-V": 0.6, "PBE0-D3(BJ)": 0.66, "r²SCAN-D4": 0.55, "B2GP-PLYP-D3(BJ)": 0.67, "CCSD(T)": 0.54}, {"member": "e⁻ + GeH2(PMe3) → GeH2⁻ + PMe3", "ωB97M-V": 0.36, "PBE0-D3(BJ)": 0.47, "r²SCAN-D4": 0.39, "B2GP-PLYP-D3(BJ)": 0.51, "CCSD(T)": 0.37}, {"member": "e⁻ + SnH2(PMe3) → SnH2⁻ + PMe3", "ωB97M-V": -0.02, "PBE0-D3(BJ)": 0.07, "r²SCAN-D4": -0.02, "B2GP-PLYP-D3(BJ)": 0.16, "CCSD(T)": -0.02}], "agreement": {"margin": 0.05, "all methods": {"on_each_member's_sign": {"agree": 2, "disagree": 0, "too_close_to_tell": 1}, "on_each_pair's_order": {"agree": 3, "disagree": 0}}, "PBE0-D3(BJ) against ωB97M-V": {"on_each_member's_sign": {"agree": 2, "disagree": 0, "too_close_to_tell": 1}, "on_each_pair's_order": {"agree": 3, "disagree": 0}, "mean_difference": 0.0867, "mean_absolute_difference_as_percent_of_the_mean_size": 26.5, "mean_absolute_difference_in_changes_between_members_as_percent_of_their_mean_size": 8.1}, "r²SCAN-D4 against ωB97M-V": {"on_each_member's_sign": {"agree": 2, "disagree": 0, "too_close_to_tell": 1}, "on_each_pair's_order": {"agree": 3, "disagree": 0}, "mean_difference": -0.00667, "mean_absolute_difference_as_percent_of_the_mean_size": 8.2, "mean_absolute_difference_in_changes_between_members_as_percent_of_their_mean_size": 12.9}, "B2GP-PLYP-D3(BJ) against ωB97M-V": {"on_each_member's_sign": {"agree": 2, "disagree": 0, "too_close_to_tell": 1}, "on_each_pair's_order": {"agree": 3, "disagree": 0}, "mean_difference": 0.133, "mean_absolute_difference_as_percent_of_the_mean_size": 40.8, "mean_absolute_difference_in_changes_between_members_as_percent_of_their_mean_size": 17.7}, "CCSD(T) against ωB97M-V": {"on_each_member's_sign": {"agree": 2, "disagree": 0, "too_close_to_tell": 1}, "on_each_pair's_order": {"agree": 3, "disagree": 0}, "mean_difference": -0.0167, "mean_absolute_difference_as_percent_of_the_mean_size": 7.1, "mean_absolute_difference_in_changes_between_members_as_percent_of_their_mean_size": 11.3}}}]}